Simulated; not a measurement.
{"formula": "Sc6SbAs3P2", "space_group": "C2/m", "property": "relaxed structure and formation energy", "method": {"name": "r²SCAN", "program": "dft", "known_error": "On compounds other than oxides and halides in our tests, it missed measured formation enthalpies by 0.06 eV per atom and volumes by 1.6% on average. Its competing phases and elements may have used any of our builds. Put on one zero, their energies agreed within 0.13 meV per atom in nine of ten, but about one magnetic run in fifty ended in another state."}, "notes": ["A learned potential took the relaxation's first steps, and DFT finished it. No distortion of lower symmetry was looked for, except any that an order of spins or orbitals brings, so the crystal may be unstable against one.", "The values with spin–orbit coupling rest on a further run, with no atom moved. All the others leave it out.", "The hull is built from a list of measured and predicted phases of these elements, in the same method. Most of those were relaxed by a learned potential and then loosely by DFT, which in a few left the potential's cell as it was.", "In our tests the cohesive energies of 22 transition metals missed by 0.4 eV per atom on average, and a compound carries its elements' errors in proportion.", "The states at the Fermi level are averaged over about 0.1 eV.", "A label such as Sc1 counts that element's sites, in the structure's order.", "Our list of phases has no other structure of this formula, so none was compared."], "structure": {"cell": {"a": 16.903, "b": 3.876, "c": 7.793, "beta": 103.02}, "sites": [["Sc", "4i", 0.17, 0, 0.5797], ["Sc", "4i", 0.1739, 0, 0.0941], ["Sc", "4i", 0.4962, 0, 0.733], ["Sb", "2a", 0, 0, 0], ["As", "2c", 0, 0, 0.5], ["As", "4i", 0.3356, 0, 0.1682], ["P", "4i", 0.3318, 0, 0.664]], "relaxed_in": "r²SCAN", "before_relaxation": {"source": "a calculated one from the Alexandria database", "space_group": "C2/m", "cell": {"a": 16.905, "b": 3.874, "c": 7.803, "beta": 102.85}, "sites": [["Sc", "4i", 0.1701, 0, 0.5792], ["Sc", "4i", 0.1746, 0, 0.0958], ["Sc", "4i", 0.4952, 0, 0.732], ["Sb", "2a", 0, 0, 0], ["As", "2c", 0, 0, 0.5], ["As", "4i", 0.3366, 0, 0.1679], ["P", "4i", 0.3316, 0, 0.6639]]}}, "values": {"formation_energy_eV_per_atom": -1.515, "energy_above_hull_meV_per_atom": 33, "cohesive_energy_eV_per_atom": 5.02, "band_gap_eV": 0.0, "states_at_fermi_level_per_eV_per_atom": 0.13, "unenhanced_sommerfeld_coefficient_mJ_per_K2_per_mol_of_atoms": 0.3, "density_g_per_cm3": 4.53, "volume_Å3_per_atom": 20.73, "magnetic_order": "none", "formation_energy_with_spin_orbit_eV_per_atom": -1.516, "band_gap_with_spin_orbit_eV": 0.0, "states_at_fermi_level_with_spin_orbit_per_eV_per_atom": 0.13, "dimensions_of_bonding": 3, "is_polar": false, "nearest_neighbours_Å": {"Sc–As": 2.66, "Sc–P": 2.66, "Sc–Sb": 2.83}, "neighbours": {"Sc1": "3 P (1 at 2.66 and 2 at 2.71 Å) and 3 As (2 at 2.78 and 1 at 2.80 Å) [ScP₃As₃ octahedron]", "Sc2": "3 As (1 at 2.66 and 2 at 2.79 Å), 2 P at 2.72 Å and 1 Sb at 2.86 Å", "Sc3": "3 As (2 at 2.67 and 1 at 2.77 Å), 1 P at 2.71 Å, 2 Sb at 2.83 Å and 1 Sc at 3.66 Å [ScAs₃P, with angles of 91, 93 and 175°]", "Sb": "6 Sc (4 at 2.83 and 2 at 2.86 Å) [octahedron, angles 86 to 94°]", "As1": "6 Sc (4 at 2.67 and 2 at 2.80 Å)", "As2": "6 Sc at 2.66 to 2.79 Å", "P": "6 Sc (1 at 2.66, 3 at 2.71 and 2 at 2.72 Å)"}, "shortest_distances_of_other_pairs_Å": {"Sb–Sb": 3.88}, "lowest_mixture_of_other_formulas": [{"formula": "ScAs", "space_group": "Fm-3m", "share_of_atoms": 0.5, "formation_energy_eV_per_atom": -1.593, "structure_is_from": "the Materials Project"}, {"formula": "ScP", "space_group": "Fm-3m", "share_of_atoms": 0.333, "formation_energy_eV_per_atom": -1.693, "structure_is_from": "the Materials Project"}, {"formula": "ScSb", "space_group": "Fm-3m", "share_of_atoms": 0.167, "formation_energy_eV_per_atom": -1.121, "structure_is_from": "the Materials Project"}], "energy_above_that_mixture_meV_per_atom": 33}, "notes_on_the_results": {"notes": ["Through its 3 As and 3 P, Sc1 shares edges with 12 Sc, and corners with 6 Sc (Sc–P/As–Sc 175 to 180°). Through its 3 As and 2 P, Sc2 shares edges with 8 Sc, and corners with 9 Sc (Sc–P/As–Sc 93 to 177°). Through its 3 As and 1 P, Sc3 shares edges with 5 Sc, and corners with 10 Sc (Sc–As/P–Sc 93 to 180°). That count leaves out Sb.", "The formation energy is relative to hcp Sc (ferromagnetic in r²SCAN, unlike the real metal; the moments lower that metal by about 40 meV per Sc atom), rhombohedral Sb, black As (not its usual form) and black P (measured enthalpies usually start from red P or else from white P, which lies higher).", "No lower state came from starting with parallel spins."]}, "run_times": {"relaxation_and_ground_state": ["The learned potential PET-MAD, first guess at the structure, which DFT may not use (12 atoms): 15 s on 4 vCPUs (AMD EPYC).", "r²SCAN single point, 2 runs (12 atoms): 11 s (36 k-points, spin-polarised) and 11 s (162 k-points, light settings) on 4 vCPUs (AMD EPYC).", "r²SCAN single point, 3 runs (12 atoms): from 8 s to 20 s (both of those: 162 k-points, spin-polarised, light settings) on 16 vCPUs, summing to 37 s.", "r²SCAN relaxation (12 atoms, 160 k-points, 4 steps): 12 s on 16 vCPUs (AMD EPYC).", "r²SCAN single point with band energies (12 atoms, 200 k-points, bands at 282 k-points): 18 s on 16 vCPUs (AMD EPYC).", "r²SCAN single point with density of states (12 atoms, 80 k-points, 640-point k-mesh for the density of states): 11 s on 16 vCPUs (AMD EPYC).", "r²SCAN+SOC single point with density of states (12 atoms, 80 k-points, 640-point k-mesh for the density of states): 43 s on 16 vCPUs (Intel Xeon).", "Together these used 35 vCPU-minutes."]}}